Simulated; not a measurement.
{"formula": "KNiAsO4·H2O", "space_group": "Pmn2_1", "property": "refractive index and optical absorption", "method": {"name": "r²SCAN+U by independent particles, moved to HSE06's gap, without excitons, local fields, phonons or spin–orbit coupling", "program": "dft", "known_error": "We have no test on magnets, and in our tests on 54 other crystals with direct gaps over 1.2 eV, it missed the refractive index measured below the gap by 3% on average."}, "notes": ["In a magnet one shift for all transitions is crude, and those within an ion's own shell, which colour many such crystals, are missing.", "The onsets share the error of HSE06's gap. In our tests on 44 magnetic insulators of 3d metals, HSE06 missed the measured gap, mostly an edge of absorption, by 0.7 eV on average, and was usually too wide.", "The remaining notes are on the crystal's structure and ground state.", "In our tests on oxides of divalent Mn or Ni, the gap in r²SCAN with a U was mostly too narrow, by up to 1.8 eV.", "r²SCAN+U can choose the wrong magnetic order, or give one to a crystal that really has none."], "structure": {"cell": {"a": 5.641, "b": 8.417, "c": 4.838}, "sites": [["K", "2a", 0, 0.0471, 0], ["Ni", "2a", 0, 0.4864, 0.1337], ["H", "4b", 0.1381, 0.3103, 0.5373], ["As", "2a", 0, 0.7126, 0.5623], ["O", "2a", 0, 0.2956, 0.4178], ["O", "2a", 0, 0.6882, 0.9071], ["O", "2a", 0, 0.9068, 0.4947], ["O", "4b", 0.2344, 0.6171, 0.4061]], "relaxed_in": "r²SCAN+U (U = 2.4 eV on Ni)", "starting_structure": "a calculated one from the Open Quantum Materials Database"}, "values": {"refractive_index_at_long_wavelengths": 1.7, "electronic_permittivity": 2.88, "refractive_index_at_589_nm": 1.72, "refractive_index_at_589_nm_by_polarisation": {"along a": 1.7, "along b": 1.71, "along c": 1.74}, "birefringence_at_long_wavelengths": 0.031, "birefringence_at_589_nm": 0.033, "abbe_number": 48, "onset_of_direct_absorption_at_1_per_μm_eV": 5.49, "onset_above_band_gap_eV": 0.36, "onset_of_direct_absorption_at_10_per_μm_eV": 6.22, "direct_absorption_at_589_nm_per_μm": 0, "efficiency_of_an_ideal_solar_cell_0.5_μm_thick_by_direct_absorption_percent": 0.0}, "ground_state": {"method": "r²SCAN+U", "program": "dft", "energy_above_hull_meV_per_atom": 3, "magnetic_order": "antiferromagnetic"}, "notes_on_the_results": {"notes": ["Every transition is moved up by 1.07 eV, which makes the least direct gap 5.15 eV, as in HSE06. That is also its band gap, to within 0.02 eV.", "The transition across r²SCAN+U's least direct gap, at Γ, is weak: its Kane energy 2|p|²/m is 0.08 eV, as a mean over polarisations (0.24 along a, 0.00 along b and 0.00 along c). The first transition at that point whose mean Kane energy is 1 eV or more lies 0.88 eV higher.", "Direct absorption that is under 1 per μm, but can still matter in a thick piece, begins at the least direct gap of 5.15 eV.", "The polarisations' onsets lie close together: their spread, from where one reaches 1 per μm to where all do, is 0.07 eV.", "Up to 12 eV, the mean ε₂, smoothed by 0.1 eV, has peaks of 1.9 at 8.0 eV and 2.5 at 10.8 eV."]}, "run_times": {"this_property": ["HSE06 single point with band energies (20 atoms, 24 k-points, bands at 5 k-points, spin-polarised): 29 s on 16 vCPUs (AMD EPYC).", "r²SCAN+U single point with independent-particle optics (20 atoms, 180 k-points, 90-point k-mesh for the optics, 138 bands, k·p interpolation between the k-points, spin-polarised): 68 s on 16 vCPUs (Intel Xeon).", "r²SCAN+U single point with independent-particle optics (20 atoms, 180 k-points, 1 k-point for the optics, 43 empty bands, spin-polarised): 92 s on 16 vCPUs (Intel Xeon).", "Together these used 50 vCPU-minutes."]}}